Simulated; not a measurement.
{"material": "amorphous Ta₆₁Mg₃₉ oxide", "nominal_atomic_percent": {"Mg": 13.38, "O": 65.69, "Ta": 20.93}, "how_its_cells_were_made": "The learned potential PET-MAD-S 1.6 cooled 6 melts of about 97 atoms (starting temperature 3900 to 4400 K) at 86 to 97 K/ps, with its pressure corrected to DFT's, to 45% of their starting temperature, and then to 300 K in a few ps. VASP, in r²SCAN+rVV10 without spin, then relaxed each glass's atoms and volume at 0 K. Springs kept the hot anions from pairing. So fast a quench leaves more disorder than a real glass has, and the composition may really crystallise or unmix.", "cell": "Number 3 of 6. One cell's values scatter about the glass's.", "atoms_in_the_cell": {"Mg": 13, "O": 63, "Ta": 20}, "structure": {"method": "A learned potential's quench, last relaxed in r²SCAN+rVV10 by our DFT code.", "cubic_cell_side_angstrom": 10.542, "positions_angstrom": {"Mg": [[5.07, 2.92, 9.19], [9.65, 0.42, 9.17], [6.89, 7.27, 1.94], [6.89, 6.86, 7.73], [8.18, 8.3, 9.9], [7.72, 2.84, 0.13], [10.28, 2.6, 2.05], [8.03, 1.59, 4.77], [1.8, 6.88, 8.85], [4.97, 1.66, 3.31], [4.72, 6.44, 5.28], [0.21, 10.28, 3.93], [9.38, 7.69, 3.84]], "O": [[4.24, 3.44, 2.8], [0.25, 1.9, 8.38], [1.07, 7.44, 7.2], [2.44, 2.38, 6.97], [9.24, 1.09, 3.07], [4.04, 5.88, 10.45], [9.81, 9.07, 5.2], [0.01, 9.98, 7.69], [4.28, 3.93, 7.71], [7.42, 8.11, 3.66], [5.88, 10.3, 3.26], [9.69, 9.55, 0.09], [1.59, 4.87, 8.43], [6.24, 7.57, 6.05], [4.79, 1.29, 8.0], [6.32, 2.52, 6.3], [6.0, 3.79, 0.14], [1.75, 8.92, 3.51], [8.62, 3.85, 1.69], [3.66, 3.83, 5.18], [8.51, 1.5, 6.86], [0.99, 2.64, 0.12], [0.08, 4.96, 0.1], [0.57, 1.11, 5.27], [8.65, 5.68, 3.47], [4.2, 1.1, 4.99], [2.67, 8.07, 1.17], [1.4, 4.58, 5.32], [7.07, 4.98, 7.46], [3.65, 2.94, 0.12], [0.26, 4.31, 3.21], [0.63, 7.62, 10.16], [6.89, 1.07, 1.1], [8.41, 6.7, 0.79], [3.35, 8.17, 8.93], [8.65, 7.69, 8.04], [6.98, 2.29, 8.73], [4.89, 9.74, 10.18], [8.44, 3.64, 5.08], [2.56, 4.91, 1.76], [5.04, 8.13, 1.72], [1.33, 10.5, 1.25], [7.78, 10.23, 8.84], [1.85, 2.37, 2.6], [9.27, 1.47, 0.38], [5.48, 9.62, 7.49], [6.71, 2.56, 3.51], [3.11, 6.19, 3.82], [4.06, 0.79, 1.67], [6.04, 5.11, 4.78], [8.9, 3.71, 9.18], [7.34, 9.16, 1.1], [3.47, 6.29, 6.75], [9.92, 4.13, 6.98], [6.01, 5.42, 2.14], [9.77, 9.23, 2.48], [9.74, 6.55, 5.56], [6.2, 7.42, 9.59], [4.47, 8.38, 4.38], [7.1, 10.47, 5.66], [2.62, 10.17, 6.97], [0.21, 6.96, 2.31], [2.74, 0.59, 9.58]], "Ta": [[8.03, 3.45, 7.34], [8.7, 0.06, 1.48], [6.85, 0.63, 7.58], [4.54, 7.67, 10.36], [5.64, 10.22, 1.38], [3.18, 7.89, 3.06], [0.24, 3.69, 9.18], [7.06, 4.4, 3.5], [2.75, 4.66, 6.86], [4.52, 4.39, 1.12], [6.29, 8.97, 4.82], [10.01, 4.81, 5.08], [1.18, 0.92, 6.95], [4.42, 2.36, 6.26], [2.38, 4.08, 3.38], [0.68, 8.58, 1.16], [10.05, 8.27, 6.89], [9.61, 5.54, 1.57], [2.4, 1.45, 0.73], [3.86, 10.02, 8.38]]}}, "density": {"method": "The volume that VASP's r²SCAN+rVV10 gave after the learned potential's quench.", "known_error": "It was 4% from the measured density (root mean square) in 45 oxide glasses and dense films.", "g_per_cm3": 7.01}, "thermal_conductivity": {"method": "Calculated by the harmonic theory of Allen and Feldman, in r²SCAN+rVV10 without spin, by our plane-wave PAW DFT code. That relaxed the cell's atoms again at its volume, to 0.003 eV/Å, and found its force constants by perturbation theory, at 500 eV and Γ. They were interpolated to 4×4×4 wavevectors, with the long-ranged forces of the Born charges. A mode's diffusivity sums its couplings to the others by the heat flux, and we gave that sum's delta function a Gaussian's standard deviation of 1.2 meV, which is four spacings of the lower half of the modes. The modes have Bose–Einstein statistics, and the structure is frozen at every temperature. Anharmonicity, the long free paths of sound waves, any electrons' heat and a film's interfaces are left out.", "known_error": "It usually reads low, and it failed its check on films. For about 55 bulk oxide glasses at room temperature, it gave a median 0.8 of the measured value, and 0.65 to 1.1 for eight in ten. About a quarter of those were measured as diffusivities, which we multiplied by our own heat capacities. For 19 oxide and nitride films the median was 0.8 too, but that range was 0.5 to 1.6, and it predicted the changes between one laboratory's films no better than assuming none. In–Zn and In–Ga–Zn oxides read 0.45 to 0.75, and no oxide of Hf or Zr could be checked. Other temperatures are nearly unchecked, and the cold values can be much lower still, as Si₃N₄'s was at 100 K.", "at_300_k_w_per_m_k": 0.805, "along_x_y_and_z_at_300_k_w_per_m_k": [0.86, 0.797, 0.757], "by_temperature_w_per_m_k": {"100 K": 0.378, "150 K": 0.54, "200 K": 0.659, "250 K": 0.744, "300 K": 0.805, "400 K": 0.882, "500 K": 0.925, "600 K": 0.952}}, "dielectric_response": {"method": "Perturbation theory in r²SCAN+rVV10 by our DFT code, on a shifted 2×2×2 mesh, with the ions' part from the harmonic modes at Γ. One soft mode can dominate that part in a cell.", "known_error": "These weren't themselves checked against measurements. In 356 oxide cells both constants were a median 2% above those of a method in VASP, whose static constant erred by about 25% against measured oxides. That one was 1.6 to 1.8 times too high for five of nine films with much La or Zr, and only 0.4 to 0.6 of the four highest measured constants, those of Nb₂O₅, SrTa₂O₆, LaLuO₃ and a bismuth borate.", "electronic_dielectric_constant": 3.98, "static_dielectric_constant": 16.3, "mean_born_charges_e": {"Mg": 2.31, "O": -2.24, "Ta": 5.56}}, "run_times": ["r²SCAN+rVV10 relaxation, perturbation theory with a field and Allen–Feldman sums in our DFT code (96 atoms): 461 s on 16 vCPUs (AMD EPYC)."]}